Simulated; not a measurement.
{"reaction": "TaI → Ta + I", "what": "Loss of I from tantalum monoiodide as a radical, in the gas", "about": "Each species is calculated as one uncharged molecule in vacuum, in its lowest form found, whatever its form in a real solid, liquid or vapour. Molecules are chosen to fill series, and some have never been made.", "series": ["Loss of I from MI as a radical, in the gas", "Loss of X from TaX as a radical, in the gas", "Loss of I from TaIₙ as a radical, in the gas"], "method": {"program": "The DFT code, in Gaussian basis sets, with all electrons and scalar relativity (X2C).", "structures": "Shapes, conformers and spins were searched with the learned potential OrbMol-v2. The lowest few of each spin were then relaxed in PBE0-D3(BJ), which also gave the harmonic vibrations. That used x2c-TZVPPall on C and H, and the energies' basis on other atoms.", "energies": "Single points on those structures, each with a search for lower electronic states, in x2c-TZVPPall (quadruple zeta from K on) with added diffuse functions, and with no counterpoise correction. Open shells are unrestricted, and so is a singlet where that lowers it. Each species has the spin that is lowest in ωB97M-V, which is the main method. ωB97M(2) is a double hybrid. Its second-order term can fail badly for a partly filled d shell, above all in the first row.", "CCSD(T)": "On restricted Hartree–Fock orbitals, in x2c-TZVPPall, plus MP2's change on going to x2c-QZVPPall with added diffuse functions. Hf to Hg instead have cc-pwCVTZ-PP and cc-pwCVQZ-PP, with core potentials. The valence is correlated, with any shells just under it, and the rest is frozen. It isn't extrapolated to a complete basis.", "thermal_terms": "An ideal gas at 1 bar, of rigid rotors with PBE0-D3(BJ)'s unscaled harmonic vibrations. The entropy of modes under about 100 cm⁻¹ is damped by Grimme's formula. Only one conformer counts, so entropies and free energies of floppy molecules are rough. All the methods share these terms, and the spin–orbit shift.", "charges_and_bond_orders": "Intrinsic charges and spin populations come from the DFT code's own form of intrinsic atomic orbitals, and bond orders are Wiberg–Mayer indices in similar orbitals.", "spin_orbit_coupling": "Only degenerate radicals' first-order lowering is counted, from their PBE0 orbitals, or for a free atom from the DFT code's built-in PBE atom."}, "check_against_measurements": "On 30 measured transition metals' bond enthalpies (nearly all to F, Cl or methyl, and none of them to Zr or Hf), ωB97M-V is off by a mean of 18 kJ/mol (4.8%), and passes the marks that were set beforehand. Its changes between like molecules are 23% off, and 47 of the 49 clear ones have the right sign. The other methods' mean errors are PBE0-D3(BJ) 3.7%, r²SCAN-D4 6.2%, ωB97M(2) 5.3%, CCSD(T) 3.8% on 25. CCSD(T)'s leaves out 1 case with a free Cu atom or opposed spins, withheld by a rule made after this check showed that such values can be far off.", "check_of_the_search": "Of 139 random reactions that were searched again, with 2.5 times the effort and other random starts, 0 of 263 species and 2 of 32 saddles came out over 4 kJ/mol lower. The largest fall in a barrier was 41 kJ/mol (13%). The reaction enthalpies moved by a mean of 0.1 kJ/mol (0.04%). That leaves out 1 whose repeat hadn't ended.", "doubts": ["TaI has a degenerate ground state, whose spin–orbit lowering (about 34 kJ/mol to first order) is treated only roughly, and may be missed in part or wholly. Every method shares that error.", "Ta has a degenerate ground state, whose spin–orbit lowering (about 47 kJ/mol to first order) is treated only roughly, and may be missed in part or wholly. Every method shares that error.", "Some of these results are doubtful; see the notes after them."], "products_less_reactants": {"enthalpy_at_298_K_kJ_per_mol": {"ωB97M-V": 233.1, "PBE0-D3(BJ)": 264.3, "r²SCAN-D4": 286.6, "ωB97M(2)": 252.8, "CCSD(T)": 251.4}, "agreement": "The 5 values agree on its sign. They span 54 kJ/mol, or 23% of ωB97M-V's.", "its_parts_kJ_per_mol": {"ωB97M-V electronic energy": 276.7, "spin–orbit shift": -44.6, "PBE0-D3(BJ) zero-point energy": -1.2, "heating to 298 K": 2.3}, "PBE0-D3(BJ)_entropy_at_298_K_J_per_mol_K": 90, "ωB97M-V_Gibbs_energy_at_1_bar_kJ_per_mol": {"298 K": 206, "500 K": 188, "700 K": 169}, "D3(BJ)_dispersion's_part_of_PBE0's_value_kJ_per_mol": 4.9}, "the_broken_bond_in_PBE0-D3(BJ)": {"ligand": "I", "distances_Å": {"Ta–I": 2.608}, "bond_order": 1.25, "relaxed_force_constant_N_per_m": 180, "ligand's_intrinsic_charge_e": -0.25, "ligand's_Bader_charge_e": -0.49, "electronic_energy_to_part_the_unrelaxed_fragments_kJ_per_mol": 306, "their_relaxation_afterwards_kJ_per_mol": {"the rest": 0, "the ligand": 0}}, "ceilings_on_the_rate": {"method": "A rough ceiling, as no path was searched: the equilibrium constant, times the rate at which the two products would rejoin if every collision of hard spheres 5 Å across did so, and at most kT/h. A barrier to rejoining, a change of spin or the need to line up makes the real rate lower, perhaps by powers of ten. It's the forward rate alone, in the high-pressure limit, so a small molecule at a reactor's pressure can be far slower, and a surface far faster. The rates aren't checked against measurements, and an error of 10 kJ/mol changes one 8-fold at 300 °C. The methods share their entropies, whose error can be tenfold too, and isn't in the spread.", "200 °C": {"log10_of_the_rate_per_s": {"ωB97M-V": -11.4, "PBE0-D3(BJ)": -14.8, "r²SCAN-D4": -17.3, "ωB97M(2)": -13.5, "CCSD(T)": -13.4}, "spread_across_methods_in_powers_of_ten": 5.9, "in_ωB97M-V": {"set_by": "the products' parting", "ΔH_kJ_per_mol": 234, "log10_of_the_prefactor_of_exp(−ΔH/RT)_per_s": 14.5}}, "300 °C": {"log10_of_the_rate_per_s": {"ωB97M-V": -6.9, "PBE0-D3(BJ)": -9.7, "r²SCAN-D4": -11.8, "ωB97M(2)": -8.7, "CCSD(T)": -8.5}, "spread_across_methods_in_powers_of_ten": 4.9, "in_ωB97M-V": {"set_by": "the products' parting", "ΔH_kJ_per_mol": 235, "log10_of_the_prefactor_of_exp(−ΔH/RT)_per_s": 14.5}}, "400 °C": {"log10_of_the_rate_per_s": {"ωB97M-V": -3.7, "PBE0-D3(BJ)": -6.2, "r²SCAN-D4": -7.9, "ωB97M(2)": -5.3, "CCSD(T)": -5.2}, "spread_across_methods_in_powers_of_ten": 4.2, "in_ωB97M-V": {"set_by": "the products' parting", "ΔH_kJ_per_mol": 235, "log10_of_the_prefactor_of_exp(−ΔH/RT)_per_s": 14.5}}}, "species": [{"species": "TaI", "name": "tantalum monoiodide", "formula": "ITa", "spin": "triplet", "⟨S²⟩_in_ωB97M-V": 2.078, "spins_tried": ["singlet", "triplet", "quintet"], "electronic_energies_of_other_low_spins_over_this_one_kJ_per_mol": {"quintet": {"ωB97M-V": 7.4, "PBE0-D3(BJ)": -20.0, "r²SCAN-D4": -12.0, "ωB97M(2)": -5.5}, "broken-symmetry singlet (a mixture of spins, with ⟨S²⟩ = 1.26 in ωB97M-V)": {"ωB97M-V": 29.7, "PBE0-D3(BJ)": 27.3, "r²SCAN-D4": 22.4, "ωB97M(2)": 30.3}}, "starts_relaxed": {"by the learned potential": 30, "by DFT, until clearly higher": 3}, "in_PBE0-D3(BJ)": {"bonds_to_the_centre": [{"ligand": "I", "count": 1, "distances_Å": {"Ta–I": 2.608}, "bond_order": 1.25, "relaxed_force_constant_N_per_m": 180, "ligand's_intrinsic_charge_e": -0.25}], "centre's_charge_e": {"intrinsic": 0.25, "Bader": 0.49}, "centre's_intrinsic_spin_population": 1.97, "dipole_moment_D": 2.16, "highest_filled_level_eV": -5.54, "orbital_gap_eV": 2.83, "zero_point_energy_kJ_per_mol": 1.2, "entropy_at_298_K_J_per_mol_K": 276, "strongest_harmonic_infrared_bands_[cm⁻¹,km/mol]": [[203, 9]], "atoms_Å": "Ta 0.000 0.000 0.000; I -2.523 -0.360 -0.551"}}, {"species": "Ta", "name": "tantalum atom", "formula": "Ta", "spin": "quartet", "⟨S²⟩_in_ωB97M-V": 3.756, "spins_tried": ["doublet", "quartet", "sextet"], "electronic_energies_of_other_low_spins_over_this_one_kJ_per_mol": {"broken-symmetry doublet (a mixture of spins, with ⟨S²⟩ = 1.81 in ωB97M-V)": {"ωB97M-V": 62.1, "PBE0-D3(BJ)": 49.4, "r²SCAN-D4": 23.3, "ωB97M(2)": 63.2}}, "in_PBE0-D3(BJ)": {"centre's_intrinsic_spin_population": 3.0, "dipole_moment_D": 0.0, "highest_filled_level_eV": -5.21, "orbital_gap_eV": 2.86, "zero_point_energy_kJ_per_mol": 0.0, "entropy_at_298_K_J_per_mol_K": 185, "atoms_Å": "Ta 0.000 0.000 0.000"}}, {"species": "I", "name": "iodine atom", "formula": "I", "smiles": "[I]", "spin": "doublet", "⟨S²⟩_in_ωB97M-V": 0.753}], "notes_on_the_results": {"doubts": ["The methods disagree on the spin of TaI: the quintet is lower in PBE0-D3(BJ) and r²SCAN-D4 and ωB97M(2). Every value is for the triplet."]}, "run_times": ["search over shapes, conformers and spins, with the learned potential OrbMol-v2 (2 atoms): 14 s on 4 vCPUs (AMD EPYC).", "PBE0-D3(BJ) relaxations and vibrations, in the DFT code, 3 runs (1 to 2 atoms): 6 to 1,494 s each on 4 vCPUs (AMD EPYC).", "single points in four functionals, with PBE0's charges and bond orders, in the DFT code, 6 runs (1 to 2 atoms): 7 to 525 s each on 4 vCPUs (AMD EPYC).", "PBE0 single points without and with spin–orbit coupling, in the DFT code, 3 runs (1 to 2 atoms): 4 to 205 s each on 4 vCPUs (AMD EPYC).", "CCSD(T) in a triple-zeta basis, and MP2 in a quadruple-zeta one, in the DFT code (2 atoms): 157 s on 8 vCPUs (AMD EPYC).", "CCSD(T) in a triple-zeta basis, and MP2 in a quadruple-zeta one, in the DFT code, 2 runs (1 atoms): 5 to 42 s each on 4 vCPUs (AMD EPYC).", "PBE0-D3(BJ) single points of the two unrelaxed fragments, in the DFT code (1 atoms): 23 s on 4 vCPUs (AMD EPYC)."]}